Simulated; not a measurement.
{"formula": "Pt3Bi2Te2", "space_group": "C2/m", "property": "orbital make-up of the electronic states", "method": {"name": "r²SCAN, with Löwdin's projections of the states", "program": "our DFT code", "known_error": "In our tests on 61 crystals, our DFT code and VASP agreed within 0.05 eV on a centre and 1 point on a share nine times in ten, but another choice of orbitals often changes a share by 10 to 60% of itself, and typically moves a centre by 0.1 eV, or by 0.3 for an early metal's d and 0.7 for a metal's p."}, "notes": ["Our DFT code projects the states on free atoms' orbitals, made orthogonal by Löwdin's method, and our own script averages over energy, so counts and shares are approximate.", "A shell's centre is the mean energy of the middle 80% of its filled states, over all its element's atoms, and its marks are the means around their 10% and 90% points. Its count includes its share of the bonds, so a formally empty shell has one too.", "Energies are from the Fermi level, and states are counted down to −12 eV, or −17 for Bi 6s, Bi 6p, Te 5s and Te 5p. A shell may have gaps between its marks, so its centre is a mean and needn't be a level. Weight in a distant band can pull a mark far out, and the centre too.", "Densities of states are of both spins, and are converged to about 5%, except beside narrow peaks and in dips. Those at the Fermi level are averaged over about 0.1 eV, so beside a steep edge they take in its tail.", "The rest of the states lies in shells that aren't named, such as most elements' outer s, or in no orbital, as between the atoms. Most metals' empty p shells aren't projected on, so their neighbours' counts and shares take in part of that weight.", "These states are calculated without spin–orbit coupling, which would split Bi 6p, Pt 5d and Te 5p."], "structure": {"cell": {"a": 13.111, "b": 4.309, "c": 7.065, "beta": 121.57}, "sites": [["Pt", "2a", 0, 0, 0], ["Pt", "4i", 0.2604, 0, 0.2356], ["Bi", "4i", 0.3648, 0, 0.7012], ["Te", "4i", 0.1195, 0, 0.7769]], "relaxed_in": "r²SCAN", "starting_structure": "a calculated one from the Alexandria database"}, "values": {"filled_shells": {"Pt 5d": {"electrons_per_atom": 9.0, "centre_eV": -3.53, "lower_mark_eV": -5.4, "upper_mark_eV": -1.6}, "Bi 6s": {"electrons_per_atom": 1.9, "centre_eV": -11.13, "lower_mark_eV": -12.5, "upper_mark_eV": -4.9}, "Bi 6p": {"electrons_per_atom": 3.0, "centre_eV": -3.57, "lower_mark_eV": -6.6, "upper_mark_eV": -0.7}, "Te 5s": {"electrons_per_atom": 1.9, "centre_eV": -12.07, "lower_mark_eV": -13.2, "upper_mark_eV": -6.0}, "Te 5p": {"electrons_per_atom": 4.1, "centre_eV": -4.05, "lower_mark_eV": -6.3, "upper_mark_eV": -0.8}}, "states_at_the_fermi_level_per_eV_per_atom": 0.51, "mean_states_per_eV_per_atom_in_ranges_from_the_fermi_level": {"−1.5 to 0 eV": 0.53, "−0.3 to 0 eV": 0.55, "0 to 0.3 eV": 0.46, "0 to 1.5 eV": 0.43}, "shares_at_the_fermi_level_percent": {"Pt 5d": 32, "Te 5p": 30, "Bi 6p": 25, "Bi 6s": 3, "Te 5s": 2, "the rest": 6}, "states_at_the_fermi_level_per_eV_per_atom_of_its_element": {"Pt 5d": 0.39, "Bi 6s": 0.06, "Bi 6p": 0.45, "Te 5s": 0.043, "Te 5p": 0.54}}, "ground_state": {"method": "r²SCAN", "program": "our DFT code", "energy_above_hull_meV_per_atom": 61, "magnetic_order": "none"}, "notes_on_the_results": {"notes": ["Within 1.5 eV of the Fermi level the density of states, per eV and atom and averaged over about 0.1 eV, is highest (0.60) at the lower end of that range. Within 1.5 eV of the Fermi level it is lowest (0.33) at +0.50 eV."]}, "run_times": {"this_property": ["Our DFT code, r²SCAN single point with density of states (7 atoms, 10×10×10 k-mesh, 18×18×18 k-mesh for the density of states): 85 s on 16 vCPUs (AMD EPYC)."]}}